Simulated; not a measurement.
{"formula": "Tl2PbI2Cl2", "space_group": "I4/mmm", "property": "band gap", "method": {"name": "HSE06, without phonons or spin–orbit coupling, but for the values that name the coupling", "program": "dft", "known_error": "In our tests on ten halides of Tl or Pb, HSE06 without spin–orbit coupling missed the measured gap by 0.3 eV on average, either way."}, "notes": ["The change that spin–orbit coupling makes to the gap is from HSE06 made self-consistent with it.", "If this is a halide perovskite, its gap with the coupling is far too narrow: in our tests by 0.5 eV with germanium, and in static cubic cells by 1.1 to 2.1 with tin and 1.5 with lead.", "Coordinates of k are in the reciprocal axes of the conventional cell."], "values": {"band_gap_eV": 2.98, "gap_type": "direct", "valence_top_at": "zone-boundary point k = (0.5, 0.5, 0)", "conduction_bottom_at": "zone-boundary point k = (0.5, 0.5, 0)", "least_direct_gap_eV": 2.98, "band_gap_with_spin_orbit_eV": 2.02, "least_direct_gap_with_spin_orbit_eV": 2.02}, "structure": {"cell": {"a": 5.515, "c": 17.572}, "sites": [["Tl", "4e", 0, 0, 0.3695], ["Pb", "2a", 0, 0, 0], ["I", "4e", 0, 0, 0.1804], ["Cl", "4c", 0, 0.5, 0]], "relaxed_in": "r²SCAN+rVV10", "starting_structure": "a calculated one from the Open Quantum Materials Database"}, "ground_state": {"method": "r²SCAN+rVV10", "program": "dft", "energy_above_hull_meV_per_atom": 81, "band_gap_eV": 2.65, "band_gap_with_spin_orbit_eV": 1.71, "magnetic_order": "none"}, "run_times": {"this_property": ["HSE06 single point with band energies, 2 runs (7 atoms): 13 s (3×3×3 k-mesh, bands at 1 k-point) and 20 s (32 k-points, bands at 4 k-points) on 16 vCPUs (Intel Xeon).", "HSE06+SOC single point with band energies (7 atoms, 3×3×3 k-mesh, bands at 1 k-point): 57 s on 16 vCPUs (Intel Xeon).", "Together these used 24 vCPU-minutes."]}}